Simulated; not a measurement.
{"formula": "AlPO4", "space_group": "P6_222", "property": "band gap under pressure", "method": {"name": "r²SCAN, from cells of slightly less and more volume with the shape and atoms relaxed, at 0 K", "program": "dft", "known_error": "In our tests of r²SCAN on nine mostly stiff crystals without moments, the gap's dE/d ln V was on average 1.0 eV from the measured one and its dE/dP 7 meV per GPa, though a soft crystal's error per GPa can be many times that."}, "notes": ["The remaining notes are on the crystal's structure and ground state.", "A real form can lie above another if it is made at high pressure or temperature. DFT can also misrank two forms, as r²SCAN puts rutile above anatase, and hcp Co above bcc.", "The gap in r²SCAN is typically 20 to 30% too narrow, by our tests."], "caution": "Some of these results are doubtful; see the notes after them.", "structure": {"cell": {"a": 5.123, "c": 11.266}, "sites": [["Al", "3c", 0.5, 0, 0], ["P", "3d", 0.5, 0, 0.5], ["O", "12k", 0.1939, 0.4202, 0.2441]], "relaxed_in": "r²SCAN", "starting_structure": "a measured one from the Crystallography Open Database"}, "values": {"gap_slope_with_pressure_meV_per_GPa": null, "gap_slope_with_log_volume_eV": null, "least_direct_gap_slope_with_log_volume_eV": null, "hydrostatic_bulk_modulus_GPa": 125}, "measured": ["Measured on AlPO4 (phase not stated): bulk modulus 36 GPa.", "Measured on AlPO4 (α-quartz type, P3121): bulk modulus 29.3 GPa (298 K, adiabatic, Hill average from single-crystal constants, ultrasonic pulse)."], "ground_state": {"method": "r²SCAN", "program": "dft", "energy_above_hull_meV_per_atom": 13, "band_gap_eV": 6.23, "magnetic_order": "none"}, "notes_on_the_results": {"notes": ["With 2% less and more volume (steps of 0.02 in ln V), and the shape and atoms relaxed, the pressure changes by +2.57 and −2.41 GPa, which is a bulk modulus of 125 GPa. Each 1% of volume changes a by 0.38% and c by 0.23%.", "The r²SCAN gap changes by +79 meV when squeezed and by −88 meV when stretched. Those make no single slope. The squeezed side alone gives a dE/d ln V of −3.97 eV and the stretched side −4.41, and neither counts as a result.", "The least direct gap changes by +79 meV when squeezed and by −88 meV when stretched. Those make no single slope. The squeezed side alone gives a dE/d ln V of −3.93 eV and the stretched side −4.38, and neither counts as a result.", "A small strain leads to a lower energy, so the structure may be unstable, and these results are for it with its symmetry kept.", "The remaining notes are on the crystal's structure and ground state.", "Its volume ends 5% larger than in the measured structure from which it began, which is beyond the usual error.", "The crystal lies 13 meV per atom above another structure of this formula, a measured one (COD 9010367) in space group P3_121."]}, "run_times": {"this_property": ["r²SCAN relaxation in a fixed cell, 5 runs (18 atoms, 256 k-points): from 7 s (1 step) to 31 s (4 steps) on 16 vCPUs, summing to 84 s.", "r²SCAN single point with band energies, 3 runs (18 atoms, 50 k-points, bands at 26 k-points): 17 to 18 s each on 4 vCPUs (Intel Xeon), summing to 52 s.", "Together these used 26 vCPU-minutes."]}}